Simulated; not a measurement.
{"property": "capture of carriers at a defect's level", "host": "4H-SiC", "formula": "SiC", "space_group": "P6_3mc", "defect": "an interstitial C next to an interstitial F", "symbol": "C_i–F_i", "level": "(+3/+2)", "series": ["Capture at the levels of C_i–F_i in 4H-SiC", "Capture at the (+3/+2) level of C_i in 4H-SiC, alone and with a neighbouring defect", "Capture at the (+3/+2) level of F_i in 4H-SiC, alone and with a neighbouring defect"], "method": "Every value is calculated by DFT, and not measured, in our plane-wave PAW DFT code. Each is under its method's name: the screened hybrid HSE06; DD-r²SCAN, which is r²SCAN with a share of 1/ε∞ = 0.151 of unscreened exact exchange; the middle-range hybrid HISS; or plain r²SCAN, whose gap is too narrow. The cell has 160 sites, on r²SCAN's lattice, with a shifted 2×2×2 k-mesh and smooth cutoffs centred on 510 eV (HSE06 and HISS) and 570 eV (DD-r²SCAN and r²SCAN). Each charge's start came from a search of many sites, shapes and spins in r²SCAN and HSE06, on an earlier build. HSE06 relaxed those starts. To find two states that a downhill path joins, one charge's structure is then given the other charge and relaxed. Each method relaxed both states at those spins, and followed each along the line through the minima, with closed shells kept unpolarised. Lower electronic states were searched for at both minima's structures, and not at the other points. The points take a looser SCF tolerance than the default, which moved a test's energy by under 0.2 meV. Where the carrier leaves its orbital on the defect, the difference of the two curves is extended as a straight line. Levels have Kumagai and Oba's correction (Phys. Rev. B 89, 195205), and count from that method's own band edges. The ions beyond the cell are added, as a second vibration that a point charge displaces, to the relaxation energies, Huang–Rhys factors, light, barriers and cross-sections. Cross-sections follow Alkauskas, Yan and Van de Walle (Phys. Rev. B 90, 075202), on each method's anharmonic curves. All take HSE06's electron–phonon coupling with the bands within 26 meV of the edge, uncorrected for the cell's charge, and a point charge's Sommerfeld factor at HSE06's harmonic mean mass. That analysis is by our own code. There is no spin–orbit coupling, dispersion term, vibrational entropy or narrowing of the gap by vibrations.", "lab_check": {"result": "This kind missed most of the marks that were set before it was compared with measurements. Only its levels passed. The figures are HSE06's, mostly for Si, Ge and GaN, and no gate oxide or silicon nitride was checked.", "levels": "Passed in HSE06 and DD-r²SCAN, and missed in the other two. 55 of 57 were found, and missed by 0.13 eV on average (10% of the gap), and by up to 0.67. DD-r²SCAN's missed by 0.13, HISS's by 0.18 and r²SCAN's by 0.28. Differences within a host missed by 0.14 eV, which is 90% of their mean size, though those over 0.2 eV had the right sign in 93% of pairs. The only three in oxides (Ga₂O₃ and ZnO) were all about 0.4 eV too shallow (34 to 71% of their depth). HSE06's gaps of GaN and AlN are 8% too narrow, and the other hybrids' 5 to 16% too wide. Oxides' gaps may be further off.", "relaxation_energies": "Missed. 20 were too large by 0.17 eV on average (53% of the measured mean), as an offset and not a factor, and the other hybrids' were larger still. In GaN about 0.07 eV of that comes from how the measured ones are defined. Changes within a host were good to 28%, and those over 0.1 eV had the right sign in 96% of pairs. Ten phonon energies were 37% too low, largely as they leave out the ions beyond the cell.", "light": "Missed. All 16 energies were too low, by 0.45 eV on average (17%; DD-r²SCAN's missed by 12% and HISS's by 11%) and by up to 1.3 in ZnO, though changes over 0.2 eV within a host all had the right sign. Ten widths in GaN were within 11% on average, but their order was unreliable.", "cross_sections": "Missed badly. 30 of 44 got a value. The 16 that release under three times their relaxation energy were off by a median factor of 10, and by up to 10⁵. The other 14 were off by a median factor of about 6,000, and by up to 10¹⁰ or more, nearly all too low, as were all 7 at attractive centres.", "barriers": "Missed. The cross-sections' own had a value for only 11, which missed by 0.02 eV on average, or as much as their size. Of the 16 classical barriers on the curves, 8 were under 0.1 eV, and the rest were 0.12 to 2.3 eV. So a high barrier or a small cross-section here doesn't show that the real capture is slow."}, "known_error": "A random sample, of 69 levels of 25 defects, was repeated in HSE06 in a cell about twice as large, at one k-point. In gaps over 2 eV the levels moved by 0.3% of the gap on average, the relaxation energies by 1.5% of their mean and the barriers by 5% of theirs. In narrower gaps those were 1.3%, 7% and 27%, the last mostly in a few cases. Cross-sections typically moved under twofold, but at worst by over 10⁵ (in Ge). By the later, fuller set of those repeats, about one in nine distances between the minima, and one in seven Huang–Rhys factors, moved by 10% or more. Searching 26 crossings in all coordinates changed their barriers by about 20% of their mean, and lowered 5 by over 0.1 eV. In a small cell, VASP's HSE06 repeated 172 sums of the two relaxation energies to 0.3% of their mean in the wider gaps, and to 0.5% in the narrower. In one more it ended in another electronic state, and was 55% higher. A barrier that rests on an extended curve is rough. Searching 61 defects again, with three times the random moves, found a lower state at 7 of their 183 stable charges (4%).", "definitions": "Q is the mass-weighted distance along the straight line from the higher charge's minimum (x = 0) to the lower's (x = 1). A charge's relaxation energy is its energy at the other's structure above its own minimum. Its phonon energy is from the cell's curvature along Q about that minimum, and its Huang–Rhys factor counts the phonons in its relaxation. A barrier on the curves is the least classical energy at which the two states meet, with the carrier at its band's edge. Tunnelling or a crossing off the line can make a real activation energy far lower, and a repulsive centre's field adds to it. Marcus's is (released − λ)²/4λ, for the mean relaxation energy λ, where the two are within twofold. A capture is inverted if it releases more than the final charge's relaxation energy. Light's energies are vertical ones, between the level and that band's edge. They're given where they lie in the gap and both charges keep the carrier on the defect, and don't show that it glows. A width is at half height, for a Gaussian. It takes one vibration along the line for all those in the cell, and so is narrower than they would give wherever soft and stiff ones both take part. A cross-section is for direct capture by many phonons alone, into one final structure, and is the coefficient over √(3kT/m), with the density-of-states mass. It leaves out capture through excited or hydrogen-like states, other vibrations, Auger capture and light, so a real one can be far larger. The carrier is taken to be in its band, though many oxides trap holes by themselves. A host's atom between the sites, with an empty site beside it, has sometimes just swung aside by about 1 Å, with its bonds whole. A small v is a vacancy.", "notes_with_values_in_HSE06_unless_they_name_another_method": ["Some of these results are doubtful; see the notes after them."], "band_gap_eV": {"HSE06": 3.14, "DD-r²SCAN": 3.5, "HISS": 3.68, "r²SCAN": 2.61}, "level_above_valence_band_eV": {"HSE06": 1.08, "DD-r²SCAN": 1.15, "HISS": 1.35, "r²SCAN": 0.66}, "distance_between_the_minima_u½Å": {"HSE06": 2.54, "DD-r²SCAN": 2.51, "HISS": 2.81, "r²SCAN": 2.45}, "longest_move_of_an_atom_Å": {"HSE06": 0.41, "DD-r²SCAN": 0.42, "HISS": 0.45, "r²SCAN": 0.41}, "part_of_each_relaxation_energy_from_ions_beyond_the_cell_eV": 0.09, "states": [{"charge": 3, "net_spin_μB": 0, "structure_in_HSE06": "One C lies between the sites, with 2 C at 1.35 to 1.44 Å and 1 Si at 1.75 Å. One C lies between the sites, with 2 C at 1.35 to 1.51 Å and 1 Si at 1.73 Å. One F lies 0.76 Å from a 4-fold site of C, with 2 Si at 1.69 to 1.85 Å. Of the host's other atoms, these have drawn apart: C–Si from 1.89 to 2.70 Å.", "relaxation_energy_eV": {"HSE06": 0.69, "DD-r²SCAN": 0.7, "HISS": 0.83, "r²SCAN": 0.62}, "phonon_energy_meV": {"HSE06": 31, "DD-r²SCAN": 32, "HISS": 33, "r²SCAN": 31}, "Huang_Rhys_factor": {"HSE06": 20.0, "DD-r²SCAN": 20.0, "HISS": 23.0, "r²SCAN": 18.0}}, {"charge": 2, "net_spin_μB": 1, "structure_in_HSE06": "One C lies between the sites, with 2 C at 1.43 to 1.45 Å and 1 Si at 1.72 Å. One C lies between the sites, with 2 C at 1.43 to 1.66 Å and 2 Si at 1.75 to 2.05 Å. One F lies 0.86 Å from a 4-fold site of C, with 2 Si at 1.67 to 1.83 Å. Of the host's other atoms, these have drawn apart: C–Si from 1.89 to 2.69 Å.", "relaxation_energy_eV": {"HSE06": 0.95, "DD-r²SCAN": 0.99, "HISS": 1.09, "r²SCAN": 0.89}, "phonon_energy_meV": {"HSE06": 51, "DD-r²SCAN": 52, "HISS": 52, "r²SCAN": 50}, "Huang_Rhys_factor": {"HSE06": 18.0, "DD-r²SCAN": 18.0, "HISS": 20.0, "r²SCAN": 17.0}}], "electron_capture": {"reaction": "C_i–F_i(+3) + e⁻ → C_i–F_i(+2)", "centre": "attractive", "energy_released_eV": {"HSE06": 2.06, "DD-r²SCAN": 2.35, "HISS": 2.33, "r²SCAN": 1.94}, "barrier_rests_on_an_extended_curve_in": "HSE06, DD-r²SCAN, HISS and r²SCAN", "barrier_on_the_curves_eV": {"HSE06": "0.4 to 1.0, by where the extension begins", "DD-r²SCAN": "0.6 to 1.2, by where the extension begins", "r²SCAN": "0.4 to 0.9, by where the extension begins"}, "Marcus's_barrier_eV": {"HSE06": 0.47, "DD-r²SCAN": 0.67, "HISS": 0.49, "r²SCAN": 0.47}, "emitted_light_eV": {"HSE06": 1.11, "DD-r²SCAN": 1.36, "HISS": 1.23, "r²SCAN": 1.06}, "absorbed_light_that_frees_the_carrier_eV": {"HSE06": 2.75, "DD-r²SCAN": 3.05, "HISS": 3.15, "r²SCAN": 2.56}, "doubts_on_the_cross_section": "An attractive centre often captures much faster through its hydrogen-like states.", "direct_multiphonon_cross_section_at_300_K_cm²": {"HISS": 6e-19}, "in_HSE06": {"coupling_eV_per_u½Å": 0.0068, "coupling_taken_at": "C_i–F_i(+2)", "Sommerfeld_factor_at_300_K": 28.0}}, "hole_capture": {"reaction": "C_i–F_i(+2) + h⁺ → C_i–F_i(+3)", "centre": "repulsive", "energy_released_eV": {"HSE06": 1.08, "DD-r²SCAN": 1.15, "HISS": 1.35, "r²SCAN": 0.66}, "barrier_on_the_curves_eV": {"r²SCAN": 0.0}, "Marcus's_barrier_eV": {"HSE06": 0.02, "DD-r²SCAN": 0.03, "HISS": 0.04, "r²SCAN": 0.0}, "emitted_light_eV": {"HSE06": 0.39, "DD-r²SCAN": 0.45, "HISS": 0.53}, "its_width_at_0_K_eV": {"DD-r²SCAN": 0.36, "HISS": 0.37}, "absorbed_light_that_frees_the_carrier_eV": {"HSE06": 2.03, "DD-r²SCAN": 2.14, "HISS": 2.45, "r²SCAN": 1.55}, "doubts_on_the_cross_section": "In HSE06 the curves cross close to the minimum at which the coupling was taken, where a coupling that is linear in the move vanishes, so the cross-section may be off tenfold or more, mostly by being too small. With the coupling at C_i–F_i(+3) instead, HSE06 gives 1.7e-20 cm², though that coupling may be another orbital's. A point charge overstates the repulsion of so heavy or weakly screened a carrier.", "direct_multiphonon_cross_section_at_300_K_cm²": {"HSE06": 1e-21, "DD-r²SCAN": 5.9e-22, "HISS": 3e-22}, "its_range_among_the_hybrids_in_decades": 0.5, "in_HSE06": {"coupling_eV_per_u½Å": 0.031, "coupling_taken_at": "C_i–F_i(+2)", "Sommerfeld_factor_at_300_K": 2.2e-05, "coefficient_at_300_K_cm³_per_s": 9.4e-15, "cross_section_cm²": {"150 K": 3e-23, "450 K": 6.4e-21}, "its_activation_energy_near_300_K_eV": 0.12}}, "agreement_between_methods": {"the_level_lies": {"in the gap's lower half": "HSE06, DD-r²SCAN, HISS and r²SCAN"}, "the_electron's_capture_is": {"inverted": "HSE06, DD-r²SCAN, HISS and r²SCAN"}, "the_hole's_capture_is": {"inverted": "HSE06, DD-r²SCAN, HISS and r²SCAN"}, "range_of_λ_among_the_hybrids_as_percent_of_its_mean": 16}, "atoms_in_HSE06": {"orbital_that_takes_the_carrier": "By Löwdin's projections at x = 0.5 and one k-point, which can make like atoms differ, it has 34% on C1 (mostly p), 14% on C2 (mostly p) and 6% on C3 (mostly p), and 4% on the half of the atoms that is furthest from the defect.", "bonds_and_near_distances_that_change_most_Å_from_+3_to_+2": ["Si5–C2 2.708 → 2.055", "Si2–C4 2.326 → 2.080", "C4–C2 1.508 → 1.657", "Si5–C6 1.828 → 1.928", "C1–C2 1.350 → 1.431", "Si6–C5 1.873 → 1.821"], "columns": "atom | place at x = 0, in Å from the defect's middle | move to x = 1, in Å | moments at x = 0 and 1, in μB | Bader charges likewise", "nearest_atoms": ["C1 | 0.08 0.62 0.78 | 0.18 0.00 -0.03 | 0.00 0.32 | -0.78 -0.92", "C2 | -0.51 -0.58 0.69 | 0.36 -0.14 -0.14 | 0.00 0.09 | -0.94 -1.25", "F1 | 0.43 -0.04 -1.46 | 0.01 0.10 -0.06 | 0.00 0.00 | -0.96 -0.96", "C3 | 0.22 1.31 2.03 | 0.03 -0.01 -0.01 | 0.00 0.08 | -1.99 -2.04", "C4 | -1.19 -1.18 1.89 | 0.06 -0.04 -0.11 | 0.00 0.01 | -2.06 -2.25", "Si1 | 0.26 -0.32 -3.12 | -0.01 0.02 -0.02 | 0.00 0.00 | 2.96 2.96", "Si2 | -1.58 -1.42 -0.39 | 0.02 0.02 0.14 | 0.00 0.04 | 2.83 2.82", "Si3 | 0.28 1.61 -0.65 | 0.01 0.04 0.01 | 0.00 0.05 | 2.98 2.98", "Si4 | -1.37 0.56 2.62 | 0.03 -0.03 -0.08 | 0.00 0.03 | 2.89 2.87", "Si5 | 1.99 -1.38 0.04 | -0.24 0.03 0.06 | 0.00 0.05 | 2.72 2.78", "C5 | 1.86 -1.29 1.86 | 0.04 -0.03 0.08 | 0.00 0.02 | -2.87 -2.89", "C6 | 3.27 -0.35 -0.77 | -0.08 -0.02 0.03 | 0.00 0.01 | -2.82 -2.78", "Si6 | 3.40 -2.18 2.43 | 0.01 -0.01 0.02 | 0.00 0.00 | 2.87 2.89"]}, "curves_in_HSE06": {"columns": "x | Q in u½Å | the cell's energy in eV above its own minimum, of C_i–F_i(+3) | of C_i–F_i(+2). Brackets mark a point that the curve leaves out, as one charge's electrons are changing their state there or before it, and a dash one that wasn't obtained.", "points": ["-1.48 | -3.78 | 2.610 | –", "-1.13 | -2.89 | 1.420 | –", "-0.79 | -2.02 | 0.633 | –", "-0.47 | -1.19 | 0.197 | (1.064)", "0.00 | 0.00 | 0.000 | (0.866)", "0.25 | 0.64 | 0.042 | 0.578", "0.50 | 1.27 | 0.155 | 0.308", "0.75 | 1.91 | 0.331 | 0.095", "1.00 | 2.54 | 0.603 | 0.000", "1.32 | 3.37 | 1.290 | 0.277", "1.46 | 3.70 | 1.793 | 0.639", "1.62 | 4.13 | 2.774 | 1.462", "1.77 | 4.51 | 4.108 | 2.677"]}, "host_crystal": {"primitive_cell_Å": ["3.0779 0.0000 0.0000", "-1.5390 2.6655 0.0000", "0.0000 0.0000 10.0772"], "supercell_matrix": [[0, 4, 0], [2, -1, -1], [-5, -2, 0]], "nearest_image_Å": 12.3, "means_over_directions_in_r²SCAN": {"optical_permittivity": 6.64, "static_permittivity": 10.0, "mean_longitudinal_optical_phonon_meV": 121}, "masses_of_one_band_and_valley_in_HSE06": {"electron": {"density_of_states": 0.35, "harmonic_mean": 0.34}, "hole": {"density_of_states": 1.6, "harmonic_mean": 0.68}}}, "notes_on_the_results": {"notes_with_values_in_HSE06_unless_they_name_another_method": ["C_i–F_i(+2) is never the lowest charge (a negative U), by at least 0.41 eV: +3 and +1 are equal at 0.67 eV from the valence band's edge.", "In HSE06, DD-r²SCAN and r²SCAN the range of the electron's barrier includes an extension from a point at which two orbitals seem to mix, which tends to be too high.", "In HSE06, DD-r²SCAN, HISS and r²SCAN the carrier changes its orbital on the defect between the minima. The curves keep to one orbital, so barriers beyond that change are less sure."]}, "run_times": ["HSE06 relaxation and search for lower electronic states in our DFT code, 3 runs (162 atoms): 24 to 40 s each on one H100.", "HSE06 in our DFT code: both charges' relaxations, the points of both curves, and the searches for lower electronic states (162 atoms): 194 s on one H100.", "HSE06 relaxation of the perfect supercell, and band edges in the primitive cell, in our DFT code (160 atoms): 17 s on one H200.", "HSE06 electron–phonon couplings with the band edges in our DFT code (162 atoms): 143 s on one H100.", "DD-r²SCAN in our DFT code: both charges' relaxations, the points of both curves, and the searches for lower electronic states (162 atoms): 296 s on one H100.", "DD-r²SCAN relaxation of the perfect supercell, and band edges in the primitive cell, in our DFT code (160 atoms): 17 s on one H200.", "HISS in our DFT code: both charges' relaxations, the points of both curves, and the searches for lower electronic states (162 atoms): 335 s on one H100.", "HISS relaxation of the perfect supercell, and band edges in the primitive cell, in our DFT code (160 atoms): 24 s on one H200.", "r²SCAN in our DFT code: both charges' relaxations, the points of both curves, and the searches for lower electronic states (162 atoms): 1,372 s on 32 vCPUs (AMD EPYC 9755).", "r²SCAN relaxation of the perfect supercell, and band edges in the primitive cell, in our DFT code (160 atoms): 28 s on 32 vCPUs (AMD EPYC)."]}